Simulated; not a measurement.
{"formula": "RbPb2Br5", "space_group": "I4/mcm", "property": "relaxed structure and ground state", "method": {"name": "r²SCANh", "program": "dft", "in_general": "The crystal is relaxed with density functional theory in a plane-wave PAW code, using r²SCANh, a hybrid of r²SCAN with a tenth of exact exchange, with spin. DFT starts from a learned potential's guess (PET-MAD or PET-OMat) where that lies near the starting structure, and from the starting structure too where the guess goes far. A few collinear magnetic orders are tried wherever a moment survives, and the relaxation keeps the starting symmetry unless such an order lowers it. All this is at 0 K, for perfectly ordered crystals, without zero-point energy, spin–orbit coupling, a Hubbard U or long-range dispersion forces. Here r²SCAN relaxes each crystal first and searches its magnetic orders. r²SCANh then relaxes it again on a coarser k-mesh, and its energy is corrected to the usual mesh by the change that r²SCAN shows between the two. That leaves an error of about 2 meV per atom in an insulator, and up to 20 in a metal. Where both functionals give a crystal no moments and a gap of over 0.15 eV, and r²SCAN shows that the coarser mesh displaces its structure, that is corrected in the same way.", "caveats": ["Spin–orbit coupling, which is left out, may narrow this gap. In our tests on 186 insulators with lead, pooled over methods from PBE and r²SCAN to hybrids and G₀W₀, it took 0.3 eV off the gap in the median, and up to 1.4."]}, "values": {"volume_Å3_per_atom": 33.26, "density_g_per_cm3": 5.61, "formation_energy_eV_per_atom": -1.35, "band_gap_eV": 3.96, "least_direct_gap_eV": 4.16, "magnetic_order": "none"}, "structure": {"cell": {"a": 8.47, "c": 14.836}, "sites": [["Rb", "4a", 0, 0, 0.25], ["Pb", "8h", 0.167, 0.667, 0], ["Br", "4c", 0, 0, 0], ["Br", "16l", 0.1559, 0.6559, 0.3667]], "relaxed_in": "r²SCANh", "starting_structure": "a measured one from the Crystallography Open Database", "before_relaxation": {"space_group": "I4/mcm", "cell": {"a": 8.41, "c": 14.5}, "sites": [["Rb", "4a", 0, 0, 0.25], ["Pb", "8h", 0.158, 0.658, 0], ["Br", "4c", 0, 0, 0], ["Br", "16l", 0.163, 0.663, 0.365]]}}, "measured": ["Measured at an unlisted temperature: a = 8.410 Å and c = 14.500 Å (Journal of the Chemical Society, page 119, 1937; COD 1010211). Cells that old were often given in kX units, and so may be 0.2% too short. The relaxed volume is 3.8% larger. In the measured cell, the relaxed fractional coordinates put every atom within 0.11 Å of its measured place."], "notes_on_the_results": {"notes": ["Relaxed RbPb₂Br₅: space group I4/mcm, 16 atoms in the primitive cell, 33.26 Å³ per atom, 5.61 g/cm³", "Neighbours: Rb has 10 Br (8 at 3.64 and 2 at 3.71 Å). Pb has 8 Br (2 at 2.90, 2 at 3.16 and 4 at 3.38 Å). Br1 has 4 Pb at 3.16 Å and 2 Rb at 3.71 Å. Br2 has 3 Pb (1 at 2.90 and 2 at 3.38 Å) and 2 Rb at 3.64 Å.", "Formation energy: −1.350 eV per atom, from bcc Rb (space group Im-3m), fcc Pb (space group Fm-3m) and solid Br₂ (space group Cmce).", "Magnetism: no moments.", "r²SCAN had relaxed the crystal to 33.36 Å³ per atom.", "Band gap (r²SCANh): 3.96 eV, indirect, from a point near k = (0.55, 0, 0.04) to the zone-boundary point k = (0, 0, 1). The least direct gap is 4.16 eV, at the zone-boundary point k = (0, 0, 1). Spin–orbit coupling, which is left out, may narrow this gap. In our tests on 186 insulators with lead, pooled over methods from PBE and r²SCAN to hybrids and G₀W₀, it took 0.3 eV off the gap in the median, and up to 1.4. On this structure r²SCAN's gap is 3.40 eV, and its least direct gap is 3.60 eV. Here k is in the reciprocal axes of the conventional cell."]}, "run_times": {"this_calculation": ["r²SCAN single point, 4 runs (16 atoms): from 8 s (2×2×2 k-mesh) to 19 s (16 k-points, spin-polarised) on 4 vCPUs (Intel Xeon), summing to 59 s.", "r²SCAN relaxation (16 atoms, 16 k-points, 5 steps): 23 s on 4 vCPUs (Intel Xeon).", "r²SCANh relaxation (16 atoms, 2×2×2 k-mesh, 3 steps): 24 s on 16 vCPUs (Intel Xeon).", "r²SCAN single point with band energies, 3 runs (16 atoms, 16 k-points): from 5 s (bands at 31 k-points) to 10 s (bands at 38 k-points) on 16 vCPUs, summing to 23 s.", "r²SCANh single point with band energies (16 atoms, 16 k-points, bands at 1 k-point): 20 s on 16 vCPUs (AMD EPYC).", "Together these used 23 vCPU-minutes."]}}